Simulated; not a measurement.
{"series": "Re in the voids of amorphous compounds that are half Ta", "what_changes": "the other half", "about": "These values are gathered from the members' own records, and the series may have further members that aren't given here. A pair of members is compared in the methods that have both. The methods disagree on it if two put it in opposite orders, each by more than any stated margin, and it's otherwise too close to tell if one is within that margin. Signs are counted likewise. A percentage is null where the mean size is within the margin. Agreement between methods doesn't show that they're right.", "quantities": [{"quantity": "the mean solution energy of an extra atom that was put into a void, against its element, in eV", "methods_and_checks": ["Plane-wave PAW DFT, on paths that a learned potential proposed, in cells of 100 to 120 atoms that learned potentials quenched. The other methods are single points on them, and PBEsol's and RPBE's are scaled to their own volumes. This missed its check. It rests on three loose measurements of Cu's activation energy, with a mark of 25% on average. The last probably includes the energy of solution, and our mean top over the element is 58% under it. We found no value that we could use for amorphous Ta–N, Ta–Si–N, Ti–Si–N, W–N or a carbide. In 32 scored cases in metallic glasses the same barrier was on average 53% off, and too low in all. So these single hops' barriers and rates shouldn't be taken for those of long-range diffusion. No solution energy was checked. Sites differ, so in nitrides and carbides a case's mean solution energy has a standard error of about 0.24 eV (34% of its typical size), and its mean barrier one of 0.23 eV (18%). In other hosts those are 0.16 eV (26%) and 0.18 eV (16%)."], "members": [{"member": "amorphous TaC", "note": "Its record has doubts on 4 of 6 places.", "r²SCAN": -0.01, "PBEsol": -0.4, "RPBE": 0.0}, {"member": "amorphous Ta₅₀C₂₅N₂₅", "note": "Its record has doubts on 3 of 6 places.", "r²SCAN": 0.75, "PBEsol": 0.39, "RPBE": 0.78}, {"member": "amorphous TaN", "note": "Its record has doubts on 3 of 6 places.", "r²SCAN": 1.47, "PBEsol": 1.11, "RPBE": 1.59}, {"member": "amorphous Ta₅₀N₃₂O₁₈", "note": "In 1 of 6 places it took a host atom's site. Its record has doubts on 1 of 6 places.", "PBEsol": 1.57, "RPBE": 1.88}]}, {"quantity": "the mean barrier of the lowest single hop that was found from where it came to rest, in eV", "methods_and_checks": ["Plane-wave PAW DFT, on paths that a learned potential proposed, in cells of 100 to 120 atoms that learned potentials quenched. The other methods are single points on them, and PBEsol's and RPBE's are scaled to their own volumes. This missed its check. It rests on three loose measurements of Cu's activation energy, with a mark of 25% on average. The last probably includes the energy of solution, and our mean top over the element is 58% under it. We found no value that we could use for amorphous Ta–N, Ta–Si–N, Ti–Si–N, W–N or a carbide. In 32 scored cases in metallic glasses the same barrier was on average 53% off, and too low in all. So these single hops' barriers and rates shouldn't be taken for those of long-range diffusion. No solution energy was checked. Sites differ, so in nitrides and carbides a case's mean solution energy has a standard error of about 0.24 eV (34% of its typical size), and its mean barrier one of 0.23 eV (18%). In other hosts those are 0.16 eV (26%) and 0.18 eV (16%)."], "members": [{"member": "amorphous TaC", "note": "Its record has doubts on 4 of 6 places.", "r²SCAN": 1.68, "PBEsol": 1.61, "RPBE": 1.56}, {"member": "amorphous Ta₅₀C₂₅N₂₅", "note": "Its record has doubts on 3 of 6 places.", "r²SCAN": 1.95, "PBEsol": 2.03, "RPBE": 1.79}, {"member": "amorphous TaN", "note": "Its record has doubts on 3 of 6 places.", "r²SCAN": 2.05, "PBEsol": 2.0, "RPBE": 1.84}, {"member": "amorphous Ta₅₀N₃₂O₁₈", "note": "In 1 of 6 places it took a host atom's site. Its record has doubts on 1 of 6 places.", "PBEsol": 1.37, "RPBE": 1.4}]}, {"quantity": "the mean energy at that hop's top, against the guest's element, in eV", "methods_and_checks": ["Plane-wave PAW DFT, on paths that a learned potential proposed, in cells of 100 to 120 atoms that learned potentials quenched. The other methods are single points on them, and PBEsol's and RPBE's are scaled to their own volumes. This missed its check. It rests on three loose measurements of Cu's activation energy, with a mark of 25% on average. The last probably includes the energy of solution, and our mean top over the element is 58% under it. We found no value that we could use for amorphous Ta–N, Ta–Si–N, Ti–Si–N, W–N or a carbide. In 32 scored cases in metallic glasses the same barrier was on average 53% off, and too low in all. So these single hops' barriers and rates shouldn't be taken for those of long-range diffusion. No solution energy was checked. Sites differ, so in nitrides and carbides a case's mean solution energy has a standard error of about 0.24 eV (34% of its typical size), and its mean barrier one of 0.23 eV (18%). In other hosts those are 0.16 eV (26%) and 0.18 eV (16%)."], "members": [{"member": "amorphous TaC", "note": "Its record has doubts on 4 of 6 places.", "r²SCAN": 1.67, "PBEsol": 1.21, "RPBE": 1.57}, {"member": "amorphous Ta₅₀C₂₅N₂₅", "note": "Its record has doubts on 3 of 6 places.", "r²SCAN": 2.69, "PBEsol": 2.42, "RPBE": 2.56}, {"member": "amorphous TaN", "note": "Its record has doubts on 3 of 6 places.", "r²SCAN": 3.52, "PBEsol": 3.1, "RPBE": 3.43}, {"member": "amorphous Ta₅₀N₃₂O₁₈", "note": "In 1 of 6 places it took a host atom's site. Its record has doubts on 1 of 6 places.", "PBEsol": 2.94, "RPBE": 3.28}]}]}